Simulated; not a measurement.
{"formula": "C4H11AuBIN2", "space_group": "P-1", "property": "effective masses", "method": {"name": "r²SCAN+rVV10 without spin–orbit coupling or phonons, as the bare bands' conductivity masses, averaged over each edge's carriers at 300 K", "program": "The DFT code and BoltzTraP2 26.3.1", "known_error": "In our tests against HSE06 with spin–orbit coupling, r²SCAN's mean masses were 8% off for the electrons of 12 semiconductors and 13% off for the holes of nine, which were mostly too light."}, "notes": ["A carrier's mass is the harmonic mean over directions.", "The distance to the next band is the least at one k-point, among the states within 0.1 eV of the edge.", "Spin–orbit coupling on its heavy atoms can change the masses markedly.", "Values are capped at 50 mₑ. A heavier mass is only rough, and the interpolation's noise can make it far too light.", "Coordinates of k are in the reciprocal axes of the conventional cell.", "The remaining notes are on the crystal's structure and ground state.", "In our tests on compounds of Rh, Ir, Pd, Pt or Au with oxygen or a halogen, the gap in r²SCAN+rVV10 was typically 30 to 50% narrower than HSE06's, which may itself be too wide.", "With spin–orbit coupling a gap in r²SCAN+rVV10 is usually too narrow, so it needn't be nearer the real one than the gap without."], "structure": {"cell": {"a": 6.022, "b": 9.093, "c": 9.406, "alpha": 113.93, "beta": 91.53, "gamma": 102.83}, "sites": [["N", "2i", 0.0576, 0.3836, 0.1725], ["N", "2i", 0.1373, 0.3821, 0.7014], ["H", "2i", 0.0469, 0.8536, 0.4658], ["H", "2i", 0.0287, 0.1551, 0.7222], ["H", "2i", 0.0952, 0.3794, 0.4776], ["H", "2i", 0.1606, 0.6262, 0.1565], ["H", "2i", 0.2331, 0.6279, 0.3677], ["H", "2i", 0.2439, 0.1602, 0.5959], ["H", "2i", 0.2504, 0.4142, 0.9278], ["H", "2i", 0.2593, 0.5731, 0.6275], ["H", "2i", 0.3605, 0.5893, 0.8862], ["H", "2i", 0.3821, 0.3993, 0.5486], ["H", "2i", 0.469, 0.4085, 0.8025], ["Au", "1a", 0, 0, 0], ["Au", "1d", 0.5, 0, 0], ["B", "2i", 0.0982, 0.5711, 0.2499], ["C", "2i", 0.0399, 0.2418, 0.1092], ["C", "2i", 0.0877, 0.1974, 0.6336], ["C", "2i", 0.2247, 0.438, 0.5804], ["C", "2i", 0.3177, 0.4538, 0.8393], ["I", "2i", 0.4869, 0.9433, 0.7073]], "relaxed_in": "r²SCAN+rVV10", "starting_structure": "a measured one from the Crystallography Open Database"}, "values": {"electron_mass_mₑ": 1.2, "electron_masses_by_direction_mₑ": {"at 3° from a": 0.45, "at 15° from the normal to the ac plane": 4.7, "at 11° from the normal to the ab plane": 10}, "electron_density_of_states_mass_mₑ": 2.4, "effective_density_of_conduction_states_at_300_K_per_cm3": 9.1e+19, "conduction_bottom_at": "zone-boundary point k = (0, 0.5, 0)", "distance_to_the_next_conduction_band_eV": 0.31, "hole_mass_mₑ": 0.53, "hole_masses_by_direction_mₑ": {"along a": 0.19, "along c": 2.1, "normal to the ac plane": "over 50"}, "hole_density_of_states_mass_mₑ": 2.0, "effective_density_of_valence_states_at_300_K_per_cm3": 7e+19, "valence_top_at": "zone-boundary point k = (0, 0.5, −0.5)", "distance_to_the_next_valence_band_eV": 0.75}, "ground_state": {"method": "r²SCAN+rVV10", "program": "dft", "energy_above_hull_meV_per_atom": 248, "magnetic_order": "none"}, "notes_on_the_results": {"notes": ["Holes, whose edge lies at the zone-boundary point k = (0, 0.5, −0.5): 0.19 mₑ along a, 2.11 along c and 170 normal to the ac plane, with a harmonic mean of 0.53. Their density-of-states mass, with all bands and valleys, is 1.98 mₑ. At the edge's own wavevector, the next band lies 0.84 eV lower. Among the states within 0.1 eV of the edge, that vertical distance falls to about 0.75 eV."]}, "run_times": {"this_property": ["r²SCAN+rVV10 single point with band energies, 5 runs (40 atoms, 24 k-points): from 16 s (bands at 71 k-points) to 33 s (bands at 320 k-points) on 16 vCPUs (AMD EPYC), summing to 2.1 min.", "BoltzTraP2, band interpolation and Boltzmann transport (40 atoms, 3 bands, 590 irreducible k-points): 8 s on 4 vCPUs (AMD EPYC).", "Together these used 35 vCPU-minutes."]}}